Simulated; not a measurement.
{"formula": "Pu2Ni2Sn", "space_group": "P4/mbm", "property": "vacancy", "of": {"defect": "Sn vacancy", "charge": 0}, "method": {"name": "r²SCAN supercell, relaxed in a fixed cell", "program": "dft", "known_error": "In 25 pure metals the vacancy's energy was 0.3 eV from the measured one on average and up to 1.1 eV off; no alloy or metallic compound was checked, and of magnetic compounds only two oxides, whose O vacancies were 0.3 and 0.9 eV too high."}, "notes": ["The values leave out spin–orbit coupling.", "The remaining notes are on the crystal's structure and ground state.", "A partly filled 5f shell has several states in r²SCAN, and a calculation can end in one that is up to 0.1 eV per atom above the lowest, with another gap and another ranking of the magnetic orders. In our tests, r²SCAN's volumes for metals with moments on plutonium ran from 6% too small to 10% too large.", "The ground state's moments on plutonium are the spins alone, without the orbital moments that spin–orbit coupling brings. The real moments on plutonium, and their order, may be quite different, and in many such metals they vanish.", "DFT can miss strong correlation in the 5f bands of plutonium, so the real states at the Fermi level may be quite different.", "r²SCAN can give a metal moments that are too large, or that the real one lacks, and can choose the wrong order."], "caution": "The crystal's structure or ground state is in some doubt; see the notes after the results.", "structure": {"cell": {"a": 7.341, "c": 3.679}, "sites": [["Pu", "4g", 0.1785, 0.6785, 0], ["Ni", "4h", 0.3787, 0.8787, 0.5], ["Sn", "2b", 0, 0, 0.5]], "relaxed_in": "r²SCAN", "starting_structure": "a calculated one from the Materials Project"}, "values": {"formation_energy_with_its_atom_put_in_its_element_eV": null, "element_as": null, "change_of_net_moment_muB": null}, "ground_state": {"method": "r²SCAN", "program": "dft", "energy_above_hull_meV_per_atom": 33, "magnetic_order": "antiferromagnetic"}, "notes_on_the_results": {"notes": ["Its energy isn't settled. Its run on the final, finer k-points didn't finish, which leaves only its energy on the relaxation's. In a supercell of 60 atoms that repeats every 10.4 Å, the calculation gave 2.32 eV for the vacancy on Sn, against grey Sn (space group Fd-3m). The vacancy is set against the supercell relaxed without it, which lies 0.13 eV under the undistorted crystal. A lone vacancy's energy in this crystal may be very different, so nothing here counts as a value. A learned potential (PET-OMat) gave DFT its first guess.", "The remaining notes are on the crystal's structure and ground state.", "Learned potentials relaxed some other structures of this formula and put them higher, and DFT didn't calculate them, so one may still be lower.", "In its magnetic order, a distortion shifts atoms by up to 0.03 Å, which is averaged out in the structure that is given."]}, "run_times": {"this_property": ["The learned potential PET-OMat, relaxations of a supercell with a vacancy (59 atoms, 2 defect positions): 35 s on 16 vCPUs (Intel Xeon).", "r²SCAN relaxation in a fixed cell, with its SCF unconverged, 2 runs (16 k-points, spin-polarised): 16 min (59 atoms) and 26 min (60 atoms) on 16 vCPUs.", "r²SCAN relaxation in a fixed cell, 2 runs (16 k-points, spin-polarised, 5 steps): 2.4 h (60 atoms) and 2.9 h (59 atoms) on 32 vCPUs.", "r²SCAN relaxation in a fixed cell (59 atoms, 16 k-points, spin-polarised, 5 steps): 51 min on 16 vCPUs (AMD EPYC).", "r²SCAN single point (20 atoms, 384 k-points, spin-polarised): 4.0 min on 16 vCPUs (Intel Xeon).", "r²SCAN single point (20 atoms, 48 k-points, spin-polarised): 1.9 min on 4 vCPUs (AMD EPYC).", "r²SCAN single point, 3 runs (16 k-points, spin-polarised): from 66 min (59 atoms) to 74 min (60 atoms) on 32 vCPUs, summing to 3.4 h.", "r²SCAN single point, with its SCF unconverged, 5 runs (spin-polarised): from 15 min (59 atoms, 16 k-points) to 4.7 h (59 atoms, 128 k-points) on 16 vCPUs, summing to 10 h.", "r²SCAN single point, out of memory, 2 runs (59 atoms, 128 k-points, spin-polarised): 3 s each on 32 vCPUs (Intel Xeon).", "r²SCAN single point, unfinished, 2 runs (59 atoms, 128 k-points, spin-polarised): 5.0 h each on 16 vCPUs (AMD EPYC).", "Together these used 629 vCPU-hours.", "Its runs, timed or not, include those on the perfect crystal, but not any shared ones behind its element's energy."]}}